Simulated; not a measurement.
{"material": "amorphous Fe₆₇B₂₀Hf₁₃", "nominal_atomic_percent": {"B": 20.0, "Fe": 67.0, "Hf": 13.0}, "how_its_cells_were_made": "The learned potential PET-OMat-S 1.0 cooled 4 melts of about 100 atoms (starting temperature 3400 to 4000 K) at 94 to 110 K/ps, with its pressure corrected to DFT's, to 45% of their starting temperature, and then to 300 K in a few ps. VASP, in r²SCAN at one k-point, with collinear spin from a ferromagnetic start, then relaxed each glass's atoms and volume at 0 K. So fast a quench leaves more disorder than a real glass has, and the composition may really crystallise or unmix.", "cell": "Number 3 of 4. One cell's values scatter about the glass's.", "atoms_in_the_cell": {"B": 20, "Fe": 67, "Hf": 13}, "structure": {"method": "A learned potential's quench, relaxed in r²SCAN by VASP.", "cubic_cell_side_angstrom": 10.538, "positions_angstrom": {"B": [[6.29, 6.32, 3.65], [1.67, 8.85, 2.45], [10.39, 5.47, 2.59], [5.01, 10.17, 9.12], [1.39, 7.62, 9.81], [7.85, 1.46, 3.17], [7.77, 2.4, 4.59], [4.24, 5.67, 6.2], [4.3, 7.27, 0.44], [1.95, 1.77, 2.86], [7.74, 6.99, 10.15], [8.93, 7.48, 0.87], [6.44, 3.19, 5.39], [7.15, 3.83, 0.35], [10.39, 6.59, 4.05], [9.03, 6.4, 5.16], [2.46, 3.06, 7.53], [5.48, 10.46, 6.3], [2.37, 1.25, 10.2], [5.7, 8.75, 5.89]], "Fe": [[0.37, 4.11, 0.88], [3.66, 3.8, 3.0], [10.53, 9.99, 5.53], [1.42, 8.37, 4.56], [5.13, 7.15, 7.32], [6.65, 9.48, 7.66], [4.47, 0.95, 0.1], [4.47, 3.3, 6.55], [5.66, 8.34, 9.68], [7.36, 7.11, 8.19], [2.38, 10.14, 6.09], [0.42, 6.77, 6.06], [10.28, 4.67, 9.18], [0.32, 9.04, 0.5], [7.64, 4.77, 4.64], [5.16, 4.8, 4.58], [10.52, 7.68, 2.4], [0.32, 6.36, 0.58], [6.38, 9.97, 0.93], [8.4, 6.46, 3.06], [1.16, 3.68, 3.04], [4.37, 9.83, 4.7], [9.08, 5.57, 7.05], [8.57, 5.43, 0.69], [2.43, 4.88, 5.59], [6.2, 0.25, 3.03], [6.64, 7.4, 1.39], [8.75, 3.24, 6.23], [2.81, 7.29, 6.48], [9.73, 7.08, 9.15], [6.78, 0.68, 9.44], [2.56, 0.87, 8.21], [4.78, 1.2, 7.76], [1.33, 6.2, 8.25], [3.39, 7.33, 9.07], [6.14, 2.95, 9.23], [6.43, 8.43, 3.6], [10.23, 4.6, 4.69], [9.0, 8.28, 6.9], [4.55, 7.28, 4.7], [8.38, 9.01, 2.22], [2.38, 7.67, 1.0], [0.43, 0.52, 9.72], [0.4, 1.73, 1.25], [2.92, 9.65, 9.83], [7.96, 4.87, 9.11], [2.14, 0.09, 1.39], [6.13, 2.88, 3.29], [1.33, 2.9, 9.39], [8.8, 0.15, 7.6], [2.62, 2.66, 1.1], [6.94, 1.8, 7.06], [4.6, 6.28, 2.24], [4.93, 3.44, 0.94], [3.38, 5.02, 7.96], [6.75, 1.91, 1.13], [8.78, 0.68, 1.47], [2.19, 10.46, 3.77], [5.25, 1.54, 5.05], [3.74, 2.98, 9.28], [10.48, 10.02, 2.92], [7.11, 7.16, 5.63], [4.12, 1.35, 2.62], [0.69, 4.23, 7.03], [9.25, 8.34, 4.42], [6.5, 4.88, 2.14], [4.06, 9.26, 7.49]], "Hf": [[2.73, 5.17, 0.18], [4.16, 9.07, 2.14], [5.62, 5.61, 9.97], [2.16, 6.21, 3.21], [10.17, 1.76, 4.17], [8.79, 3.53, 2.32], [6.41, 4.81, 7.11], [0.31, 1.67, 7.19], [2.59, 2.18, 5.18], [7.69, 10.36, 5.17], [8.51, 9.33, 9.82], [8.91, 2.39, 9.71], [0.87, 9.04, 7.95]]}}, "density": {"method": "The volume that VASP's r²SCAN gave after the learned potential's quench.", "known_error": "Against 31 measured amorphous metals it was 3% high on average, and its root-mean-square error in a change was 9%.", "g_per_cm3": 8.91}}